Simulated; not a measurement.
{"material": "amorphous Ga₀.₆Al₀.₄O₁.₀₉N₀.₂₇ on Si", "family": "amorphous insulators on silicon, germanium and other cubic channels", "design": {"channel": "Si", "host": "Ga", "guest": "Al", "share": 0.4, "nitrogen": 0.2}, "what": "one periodic stack of amorphous Ga₀.₆Al₀.₄O₁.₀₉N₀.₂₇ and Si(001), with two interfaces", "formula": "Al24Ga36N20O76Si88", "method": "A stack is periodic, with two abrupt interfaces on Si(001), and has no native oxide, interlayer, hydrogen or fixed charge. The insulator has just enough extra anions to take the electrons of the faces' cut bonds. The insulator was melted and quenched between the faces by the learned potential PET-MAD, with every mass set to 25 u, under restraints that keep the channel whole, its back bonds free of anions, the anions apart and the film unpolarised. Then r²SCAN relaxed it for up to about eight steps at one k-point, with the channel's inner planes held, and lined up the two sides by the potentials at their atoms. The insulator's edges are medians over 6 cells of the glass alone, which PET-MAD quenched and r²SCAN relaxed. They are from PBE0 with 1/ε∞ of exact exchange, in one snapshot of PET-MAD's zero-point and 300 K vibrations. The channel's edges are HSE06's at r²SCAN's lattice, with the valence edge raised as spin–orbit coupling raises r²SCAN's. The code is our DFT code, but for the channel's lattice and spin–orbit shift and the glass's ε∞, which are VASP's.", "check_against_measurements": {"summary": "This method failed its check, against internal photoemission from one group on 12 channels and photoemission from seven groups on silicon. Between channels, a change in the insulator's conduction edge over the channel's valence edge was 0.68 eV off (root mean square), where 0.5 was allowed and predicting no change gives 0.70. A change of insulator was 0.69 eV off for electrons, against 0.64, and 0.87 for holes, against 0.92. Without silica, both were about twice as far off as predicting no change. Against internal photoemission, the conduction edges of insulators other than silica lay 0.5 eV too low on silicon, on average, and 0.5 eV too high on germanium. Barriers for holes were 0.7 eV too high on average, and Al₂O₃'s and HfO₂'s on silicon 0.9 to 2.3 eV too high. Nine of the alloy channels weren't compared, SiGe among them. The channel's gap, which the barrier for electrons subtracts, is unchecked, as are the density, the permittivity and the bonds.", "properties": {}}, "caveats": ["The potential feels no long-range field, and it sets where the ions near the interface end up, and so the interface's dipole. Melting eight pairs again in r²SCAN moved their mean barriers by up to 0.7 eV, and the standard errors leave that out.", "A stack has a gap if r²SCAN gives it over 0.3 eV at its one k-point. The others are averaged in, and the mean is unsound if they are the majority.", "By our own rule, a cell is partly crystallised if its cations' strongest Bragg peak is over half a perfect crystal's. Glassy ones have 0.15 to 0.4 of it, and some lie between.", "The hybrid's gaps of these glasses can miss those of real films by about 2 eV either way. Silica's is 9.9 eV against a measured 8.9 (Afanas'ev and Stesmans, 2000)."], "this_stack": {"electron_barrier_ev": null, "hole_barrier_ev": null, "r2scan_gap_at_one_k_point_ev": 0.299}, "mean_of_all_stacks": {"electron_barrier_ev": null, "hole_barrier_ev": null, "percent_with_a_gap": 10.0}, "partly_crystallised": false, "strongest_bragg_peak_of_the_cations": 0.164, "mean_atom_of_the_channel_faces": {"bonds_to_insulator_anions": 2.0, "bonds_to_insulator_cations": 0.0, "bonds_along_the_face": 0.0, "share_with_under_four_bonds": 0.0}, "largest_force_left_ev_angstrom": 0.043, "quench_ps": 14.4, "structure_from_learned_potential": {"lattice_angstrom": [[10.88, 0.0, 0.0], [0.0, 10.88, 0.0], [0.0, 0.0, 32.613]], "sites_fractional": [["Si", 0.0182, 0.0148, 0.4189], ["Si", 0.2094, 0.2387, 0.4158], ["Si", 0.0063, 0.5096, 0.4159], ["Si", 0.2123, 0.7175, 0.4146], ["Si", 0.5125, 0.0124, 0.4163], ["Si", 0.7109, 0.2343, 0.4194], ["Si", 0.5212, 0.5066, 0.4186], ["Si", 0.7263, 0.7213, 0.4223], ["Si", 0.1122, 0.3746, 0.371], ["Si", 0.3666, 0.1274, 0.3778], ["Si", 0.119, 0.8725, 0.3743], ["Si", 0.3719, 0.6163, 0.3778], ["Si", 0.6223, 0.3741, 0.3728], ["Si", 0.8688, 0.1258, 0.3802], ["Si", 0.6236, 0.8671, 0.3773], ["Si", 0.868, 0.6248, 0.3756], ["Si", 0.9892, 0.2442, 0.3333], ["Si", 0.2492, 0.9982, 0.3343], ["Si", 0.9937, 0.7484, 0.3335], ["Si", 0.2492, 0.4964, 0.3335], ["Si", 0.4936, 0.2474, 0.3339], ["Si", 0.749, 0.9972, 0.3359], ["Si", 0.4955, 0.7461, 0.3351], ["Si", 0.75, 0.4987, 0.3331], ["Si", 0.125, 0.125, 0.2919], ["Si", 0.375, 0.375, 0.2919], ["Si", 0.125, 0.625, 0.2919], ["Si", 0.375, 0.875, 0.2919], ["Si", 0.625, 0.125, 0.2919], ["Si", 0.875, 0.375, 0.2919], ["Si", 0.625, 0.625, 0.2919], ["Si", 0.875, 0.875, 0.2919], ["Si", 0.0, 0.0, 0.2502], ["Si", 0.25, 0.25, 0.2502], ["Si", 0.0, 0.5, 0.2502], ["Si", 0.25, 0.75, 0.2502], ["Si", 0.5, 0.0, 0.2502], ["Si", 0.75, 0.25, 0.2502], ["Si", 0.5, 0.5, 0.2502], ["Si", 0.75, 0.75, 0.2502], ["Si", 0.125, 0.375, 0.2085], ["Si", 0.375, 0.125, 0.2085], ["Si", 0.125, 0.875, 0.2085], ["Si", 0.375, 0.625, 0.2085], ["Si", 0.625, 0.375, 0.2085], ["Si", 0.875, 0.125, 0.2085], ["Si", 0.625, 0.875, 0.2085], ["Si", 0.875, 0.625, 0.2085], ["Si", 0.0, 0.25, 0.1668], ["Si", 0.25, 0.0, 0.1668], ["Si", 0.0, 0.75, 0.1668], ["Si", 0.25, 0.5, 0.1668], ["Si", 0.5, 0.25, 0.1668], ["Si", 0.75, 0.0, 0.1668], ["Si", 0.5, 0.75, 0.1668], ["Si", 0.75, 0.5, 0.1668], ["Si", 0.125, 0.125, 0.1251], ["Si", 0.375, 0.375, 0.1251], ["Si", 0.125, 0.625, 0.1251], ["Si", 0.375, 0.875, 0.1251], ["Si", 0.625, 0.125, 0.1251], ["Si", 0.875, 0.375, 0.1251], ["Si", 0.625, 0.625, 0.1251], ["Si", 0.875, 0.875, 0.1251], ["Si", 0.995, 0.0104, 0.0834], ["Si", 0.2466, 0.2522, 0.0813], ["Si", 0.0059, 0.4976, 0.082], ["Si", 0.2525, 0.7484, 0.0828], ["Si", 0.5053, 0.0006, 0.085], ["Si", 0.7519, 0.2501, 0.0788], ["Si", 0.5093, 0.498, 0.0823], ["Si", 0.753, 0.7449, 0.0826], ["Si", 0.1269, 0.3801, 0.0353], ["Si", 0.3876, 0.13, 0.0439], ["Si", 0.1249, 0.8861, 0.0459], ["Si", 0.3983, 0.6367, 0.042], ["Si", 0.6358, 0.3852, 0.0347], ["Si", 0.8853, 0.1321, 0.0344], ["Si", 0.631, 0.8788, 0.0435], ["Si", 0.8915, 0.6302, 0.0403], ["Si", 0.9798, 0.2872, 0.9849], ["Si", 0.2706, 0.9907, 0.0069], ["Si", 0.9922, 0.7873, 0.9994], ["Si", 0.2871, 0.4993, 0.0023], ["Si", 0.4776, 0.2773, 0.998], ["Si", 0.7767, 0.9706, 0.0004], ["Si", 0.4886, 0.7979, 0.9951], ["Si", 0.784, 0.5076, 0.9931], ["Ga", 0.6898, 0.0603, 0.5468], ["Ga", 0.3177, 0.3058, 0.6353], ["O", 0.5008, 0.2134, 0.9518], ["O", 0.717, 0.6125, 0.8451], ["Ga", 0.3184, 0.4076, 0.4921], ["O", 0.1102, 0.4494, 0.8804], ["Ga", 0.3915, 0.829, 0.7213], ["N", 0.5413, 0.5443, 0.7004], ["O", 0.0841, 0.8331, 0.7515], ["Al", 0.3921, 0.4544, 0.7825], ["O", 0.1217, 0.1212, 0.4275], ["O", 0.2031, 0.0884, 0.9771], ["O", 0.6154, 0.0518, 0.663], ["O", 0.9276, 0.7091, 0.8949], ["O", 0.1012, 0.1998, 0.8537], ["Ga", 0.1305, 0.6387, 0.4926], ["Al", 0.2498, 0.7467, 0.9602], ["Ga", 0.3763, 0.5497, 0.6889], ["O", 0.6842, 0.1915, 0.8162], ["O", 0.3161, 0.9847, 0.7208], ["Ga", 0.2822, 0.7862, 0.6385], ["Ga", 0.554, 0.6308, 0.8452], ["O", 0.0347, 0.9316, 0.8829], ["Ga", 0.8576, 0.733, 0.6508], ["N", 0.8653, 0.8561, 0.9775], ["O", 0.6857, 0.0249, 0.9663], ["O", 0.504, 0.5722, 0.7915], ["O", 0.5533, 0.0162, 0.5773], ["Ga", 0.0857, 0.8207, 0.8075], ["Ga", 0.1407, 0.4378, 0.7057], ["Ga", 0.8852, 0.4045, 0.8006], ["O", 0.7823, 0.7748, 0.4638], ["O", 0.5973, 0.4271, 0.5303], ["Al", 0.1213, 0.5391, 0.836], ["Ga", 0.6579, 0.4778, 0.6638], ["O", 0.9618, 0.5502, 0.8193], ["Al", 0.783, 0.1983, 0.8593], ["Al", 0.1678, 0.0332, 0.5966], ["O", 0.1838, 0.9666, 0.8162], ["N", 0.4134, 0.7789, 0.5371], ["O", 0.9405, 0.3604, 0.6216], ["O", 0.9121, 0.8099, 0.8227], ["O", 0.388, 0.8482, 0.7772], ["O", 0.8699, 0.153, 0.6605], ["O", 0.6627, 0.9277, 0.7849], ["O", 0.7983, 0.9351, 0.7099], ["Al", 0.2975, 0.0116, 0.7771], ["N", 0.4913, 0.7998, 0.8534], ["O", 0.885, 0.3239, 0.8526], ["O", 0.9287, 0.436, 0.4493], ["Ga", 0.024, 0.2219, 0.6437], ["O", 0.2272, 0.9484, 0.6404], ["O", 0.4016, 0.2777, 0.5148], ["O", 0.1999, 0.1784, 0.6368], ["O", 0.7326, 0.2118, 0.9074], ["Ga", 0.7817, 0.2728, 0.6231], ["Ga", 0.3198, 0.409, 0.8751], ["O", 0.4742, 0.4213, 0.4567], ["O", 0.0674, 0.2909, 0.6967], ["Ga", 0.0519, 0.1779, 0.742], ["O", 0.8308, 0.9615, 0.5351], ["Ga", 0.6584, 0.3056, 0.7374], ["Ga", 0.3557, 0.2573, 0.7369], ["O", 0.7492, 0.5957, 0.9544], ["N", 0.2876, 0.7111, 0.6922], ["N", 0.7663, 0.4397, 0.7574], ["Ga", 0.5362, 0.2018, 0.6535], ["Al", 0.7757, 0.068, 0.7872], ["N", 0.2564, 0.547, 0.5158], ["O", 0.6137, 0.1198, 0.4258], ["Al", 0.5104, 0.9059, 0.8078], ["N", 0.159, 0.7032, 0.8428], ["Ga", 0.343, 0.6284, 0.5578], ["Ga", 0.8524, 0.406, 0.5021], ["O", 0.5561, 0.7844, 0.9496], ["O", 0.7076, 0.3036, 0.4636], ["O", 0.3035, 0.44, 0.7346], ["Ga", 0.3903, 0.8316, 0.4861], ["Ga", 0.907, 0.8411, 0.4961], ["Al", 0.1454, 0.0424, 0.8628], ["O", 0.9426, 0.652, 0.6048], ["Ga", 0.8729, 0.5486, 0.7225], ["O", 0.0368, 0.1343, 0.5902], ["O", 0.376, 0.198, 0.684], ["N", 0.1088, 0.6146, 0.4345], ["Al", 0.6292, 0.1285, 0.9331], ["Al", 0.9198, 0.0292, 0.5767], ["Ga", 0.7988, 0.7479, 0.9366], ["Al", 0.7531, 0.0892, 0.6915], ["N", 0.4632, 0.2743, 0.6046], ["N", 0.4935, 0.3133, 0.7676], ["Al", 0.5649, 0.314, 0.4958], ["Ga", 0.1679, 0.2828, 0.8077], ["O", 0.0827, 0.0568, 0.6989], ["Ga", 0.5947, 0.8833, 0.6506], ["Al", 0.867, 0.6622, 0.8447], ["Ga", 0.4432, 0.1649, 0.5567], ["Al", 0.0199, 0.317, 0.886], ["O", 0.2592, 0.4486, 0.6592], ["O", 0.4086, 0.5659, 0.8727], ["O", 0.5581, 0.8382, 0.707], ["N", 0.2276, 0.174, 0.7659], ["O", 0.9702, 0.9551, 0.46], ["Ga", 0.6298, 0.5673, 0.7507], ["Ga", 0.5155, 0.2091, 0.8141], ["Al", 0.6941, 0.8422, 0.7384], ["N", 0.0318, 0.2484, 0.9372], ["Ga", 0.1106, 0.7117, 0.7112], ["O", 0.5248, 0.0448, 0.8998], ["Ga", 0.5644, 0.8762, 0.9018], ["O", 0.2599, 0.7792, 0.4575], ["Ga", 0.4291, 0.9056, 0.5733], ["O", 0.2092, 0.7136, 0.5936], ["O", 0.7383, 0.8304, 0.63], ["N", 0.0208, 0.7351, 0.521], ["Al", 0.0825, 0.7753, 0.8992], ["N", 0.7067, 0.4349, 0.6081], ["O", 0.7416, 0.8601, 0.8943], ["N", 0.0457, 0.5621, 0.7261], ["O", 0.019, 0.3161, 0.7789], ["O", 0.3805, 0.3879, 0.9889], ["N", 0.2581, 0.4321, 0.8183], ["O", 0.7179, 0.1448, 0.7414], ["O", 0.464, 0.9517, 0.4584], ["O", 0.4399, 0.5414, 0.5932], ["Ga", 0.3267, 0.724, 0.8635], ["Al", 0.8675, 0.5065, 0.6178], ["Ga", 0.9747, 0.936, 0.7198], ["O", 0.9348, 0.0602, 0.7625], ["O", 0.5888, 0.1626, 0.5192], ["O", 0.7476, 0.6924, 0.747], ["O", 0.6186, 0.6167, 0.4319], ["N", 0.346, 0.8641, 0.9859], ["Al", 0.1859, 0.1841, 0.9358], ["O", 0.4403, 0.0553, 0.8056], ["O", 0.2947, 0.2953, 0.9173], ["O", 0.9915, 0.8019, 0.6799], ["Al", 0.0513, 0.7481, 0.576], ["O", 0.4445, 0.2697, 0.8608], ["O", 0.0827, 0.7615, 0.9581], ["Al", 0.404, 0.1685, 0.9023], ["O", 0.3108, 0.042, 0.5671], ["O", 0.2619, 0.0773, 0.8983], ["Al", 0.5551, 0.4344, 0.5806], ["O", 0.0382, 0.912, 0.5855], ["O", 0.7912, 0.1376, 0.5851], ["O", 0.8405, 0.0524, 0.8409], ["O", 0.2486, 0.7895, 0.9086], ["Al", 0.875, 0.9127, 0.8647], ["O", 0.2595, 0.5871, 0.963], ["N", 0.659, 0.299, 0.678], ["O", 0.8746, 0.3946, 0.9782], ["N", 0.8139, 0.5695, 0.6695], ["O", 0.2292, 0.3256, 0.454], ["Al", 0.2384, 0.0624, 0.6797], ["O", 0.4451, 0.8379, 0.6266]]}, "structure_after_r2scan": {"lattice_angstrom": [[10.88, 0.0, 0.0], [0.0, 10.88, 0.0], [0.0, 0.0, 32.613]], "sites_fractional": [["Si", 0.0171, 0.0153, 0.4205], ["Si", 0.2081, 0.2378, 0.4174], ["Si", 0.0061, 0.5079, 0.4173], ["Si", 0.2116, 0.7175, 0.4159], ["Si", 0.5115, 0.0116, 0.4181], ["Si", 0.7079, 0.2336, 0.4208], ["Si", 0.5201, 0.5077, 0.4198], ["Si", 0.7246, 0.721, 0.4237], ["Si", 0.1124, 0.3742, 0.3713], ["Si", 0.3658, 0.1269, 0.3783], ["Si", 0.1183, 0.8735, 0.3756], ["Si", 0.3712, 0.617, 0.3786], ["Si", 0.6207, 0.3741, 0.3738], ["Si", 0.8674, 0.1262, 0.3812], ["Si", 0.6231, 0.8671, 0.3776], ["Si", 0.8668, 0.625, 0.3762], ["Si", 0.989, 0.2435, 0.334], ["Si", 0.2485, 0.9977, 0.335], ["Si", 0.9942, 0.7485, 0.3345], ["Si", 0.2492, 0.4966, 0.3342], ["Si", 0.4933, 0.247, 0.3346], ["Si", 0.749, 0.9974, 0.3366], ["Si", 0.4954, 0.7457, 0.3356], ["Si", 0.7494, 0.4978, 0.3338], ["Si", 0.125, 0.125, 0.2919], ["Si", 0.375, 0.375, 0.2919], ["Si", 0.125, 0.625, 0.2919], ["Si", 0.375, 0.875, 0.2919], ["Si", 0.625, 0.125, 0.2919], ["Si", 0.875, 0.375, 0.2919], ["Si", 0.625, 0.625, 0.2919], ["Si", 0.875, 0.875, 0.2919], ["Si", 0.0, 0.0, 0.2502], ["Si", 0.25, 0.25, 0.2502], ["Si", 0.0, 0.5, 0.2502], ["Si", 0.25, 0.75, 0.2502], ["Si", 0.5, 0.0, 0.2502], ["Si", 0.75, 0.25, 0.2502], ["Si", 0.5, 0.5, 0.2502], ["Si", 0.75, 0.75, 0.2502], ["Si", 0.125, 0.375, 0.2085], ["Si", 0.375, 0.125, 0.2085], ["Si", 0.125, 0.875, 0.2085], ["Si", 0.375, 0.625, 0.2085], ["Si", 0.625, 0.375, 0.2085], ["Si", 0.875, 0.125, 0.2085], ["Si", 0.625, 0.875, 0.2085], ["Si", 0.875, 0.625, 0.2085], ["Si", 0.0, 0.25, 0.1668], ["Si", 0.25, 0.0, 0.1668], ["Si", 0.0, 0.75, 0.1668], ["Si", 0.25, 0.5, 0.1668], ["Si", 0.5, 0.25, 0.1668], ["Si", 0.75, 0.0, 0.1668], ["Si", 0.5, 0.75, 0.1668], ["Si", 0.75, 0.5, 0.1668], ["Si", 0.125, 0.125, 0.1251], ["Si", 0.375, 0.375, 0.1251], ["Si", 0.125, 0.625, 0.1251], ["Si", 0.375, 0.875, 0.1251], ["Si", 0.625, 0.125, 0.1251], ["Si", 0.875, 0.375, 0.1251], ["Si", 0.625, 0.625, 0.1251], ["Si", 0.875, 0.875, 0.1251], ["Si", 0.9951, 0.0092, 0.0838], ["Si", 0.2476, 0.2506, 0.0818], ["Si", 0.007, 0.4955, 0.0826], ["Si", 0.2531, 0.7472, 0.0835], ["Si", 0.5062, 0.9991, 0.0856], ["Si", 0.7525, 0.2485, 0.0793], ["Si", 0.5095, 0.4962, 0.0827], ["Si", 0.7539, 0.7433, 0.0834], ["Si", 0.1269, 0.3766, 0.0358], ["Si", 0.3879, 0.1269, 0.0448], ["Si", 0.125, 0.8842, 0.0467], ["Si", 0.3967, 0.6337, 0.0429], ["Si", 0.6354, 0.3821, 0.0353], ["Si", 0.8843, 0.1291, 0.0347], ["Si", 0.6296, 0.8746, 0.0446], ["Si", 0.8915, 0.6277, 0.0414], ["Si", 0.9791, 0.2825, 0.9872], ["Si", 0.2711, 0.9877, 0.0082], ["Si", 0.9908, 0.7836, 0.0014], ["Si", 0.2858, 0.4949, 0.0037], ["Si", 0.4767, 0.2736, 0.9994], ["Si", 0.7739, 0.9671, 0.0023], ["Si", 0.4871, 0.7916, 0.9972], ["Si", 0.7838, 0.5029, 0.9954], ["Ga", 0.6879, 0.058, 0.5486], ["Ga", 0.3125, 0.3001, 0.6367], ["O", 0.4982, 0.2075, 0.9532], ["O", 0.714, 0.6047, 0.8474], ["Ga", 0.3181, 0.4083, 0.4929], ["O", 0.1033, 0.4427, 0.8818], ["Ga", 0.3885, 0.8239, 0.7226], ["N", 0.5361, 0.5392, 0.7024], ["O", 0.0801, 0.8256, 0.7535], ["Al", 0.3885, 0.4481, 0.7844], ["O", 0.1202, 0.122, 0.4298], ["O", 0.2057, 0.0855, 0.9779], ["O", 0.6115, 0.0489, 0.6653], ["O", 0.9255, 0.7027, 0.8968], ["O", 0.0969, 0.1927, 0.8557], ["Ga", 0.1312, 0.6404, 0.4934], ["Al", 0.2478, 0.7412, 0.9622], ["Ga", 0.3712, 0.5452, 0.69], ["O", 0.6804, 0.1842, 0.8177], ["O", 0.3135, 0.9798, 0.7226], ["Ga", 0.2791, 0.7825, 0.6397], ["Ga", 0.5516, 0.6246, 0.8473], ["O", 0.032, 0.9252, 0.8846], ["Ga", 0.8552, 0.7305, 0.652], ["N", 0.8636, 0.8525, 0.9797], ["O", 0.6813, 0.0182, 0.9678], ["O", 0.5011, 0.5651, 0.7936], ["O", 0.551, 0.0131, 0.5791], ["Ga", 0.083, 0.813, 0.8095], ["Ga", 0.1366, 0.4326, 0.7075], ["Ga", 0.8814, 0.3981, 0.8021], ["O", 0.7806, 0.775, 0.4651], ["O", 0.5902, 0.4291, 0.5324], ["Al", 0.118, 0.532, 0.838], ["Ga", 0.6535, 0.4751, 0.6653], ["O", 0.9582, 0.5437, 0.821], ["Al", 0.7793, 0.1906, 0.8608], ["Al", 0.1636, 0.0295, 0.5986], ["O", 0.1811, 0.9597, 0.818], ["N", 0.4105, 0.7771, 0.5389], ["O", 0.9362, 0.3575, 0.6247], ["O", 0.91, 0.8023, 0.8246], ["O", 0.3846, 0.8406, 0.7787], ["O", 0.8663, 0.1503, 0.6637], ["O", 0.6586, 0.9203, 0.7864], ["O", 0.796, 0.9284, 0.7123], ["Al", 0.2943, 0.0052, 0.7788], ["N", 0.4888, 0.7929, 0.8556], ["O", 0.8801, 0.3168, 0.8538], ["O", 0.9299, 0.4348, 0.451], ["Ga", 0.0194, 0.2183, 0.6458], ["O", 0.2235, 0.9444, 0.6424], ["O", 0.3988, 0.2763, 0.5159], ["O", 0.1957, 0.1738, 0.6393], ["O", 0.7307, 0.2045, 0.909], ["Ga", 0.7783, 0.2694, 0.6252], ["Ga", 0.3212, 0.4023, 0.8767], ["O", 0.4732, 0.4228, 0.4583], ["O", 0.0641, 0.2852, 0.699], ["Ga", 0.0491, 0.1717, 0.7442], ["O", 0.8286, 0.9599, 0.537], ["Ga", 0.6546, 0.299, 0.7389], ["Ga", 0.3515, 0.2522, 0.7385], ["O", 0.748, 0.5899, 0.9564], ["N", 0.2838, 0.7064, 0.6936], ["N", 0.7624, 0.4337, 0.7591], ["Ga", 0.5333, 0.1993, 0.6551], ["Al", 0.7717, 0.0607, 0.7886], ["N", 0.2522, 0.5438, 0.5184], ["O", 0.6117, 0.119, 0.4283], ["Al", 0.5065, 0.8984, 0.8096], ["N", 0.1571, 0.6962, 0.8446], ["Ga", 0.3403, 0.6267, 0.5594], ["Ga", 0.8569, 0.3925, 0.5024], ["O", 0.554, 0.7771, 0.9513], ["O", 0.7059, 0.3033, 0.4652], ["O", 0.2992, 0.4354, 0.7367], ["Ga", 0.3885, 0.8303, 0.4877], ["Ga", 0.9062, 0.8406, 0.4971], ["Al", 0.1427, 0.0357, 0.8646], ["O", 0.9386, 0.6491, 0.6063], ["Ga", 0.8681, 0.5458, 0.7242], ["O", 0.032, 0.1302, 0.5931], ["O", 0.3731, 0.1939, 0.6856], ["N", 0.1084, 0.6135, 0.435], ["Al", 0.6265, 0.122, 0.9347], ["Al", 0.9163, 0.0252, 0.5787], ["Ga", 0.7962, 0.7428, 0.9392], ["Al", 0.7508, 0.081, 0.6933], ["N", 0.4596, 0.2728, 0.6067], ["N", 0.4894, 0.3071, 0.7693], ["Al", 0.5631, 0.3156, 0.4974], ["Ga", 0.1644, 0.2763, 0.8101], ["O", 0.0806, 0.0505, 0.7017], ["Ga", 0.5908, 0.8815, 0.6514], ["Al", 0.8642, 0.6551, 0.8469], ["Ga", 0.4411, 0.1656, 0.5579], ["Al", 0.0142, 0.3109, 0.8881], ["O", 0.2551, 0.4425, 0.6612], ["O", 0.4072, 0.5595, 0.8748], ["O", 0.555, 0.8332, 0.708], ["N", 0.2248, 0.1686, 0.7681], ["O", 0.9701, 0.9572, 0.4623], ["Ga", 0.6255, 0.5601, 0.7525], ["Ga", 0.512, 0.2017, 0.8153], ["Al", 0.69, 0.8353, 0.7396], ["N", 0.0286, 0.2424, 0.9391], ["Ga", 0.1074, 0.7067, 0.7123], ["O", 0.5226, 0.0386, 0.901], ["Ga", 0.5631, 0.87, 0.9039], ["O", 0.2575, 0.7747, 0.4601], ["Ga", 0.425, 0.9049, 0.5745], ["O", 0.2049, 0.7096, 0.5954], ["O", 0.737, 0.8308, 0.6323], ["N", 0.0191, 0.7337, 0.5221], ["Al", 0.0799, 0.7686, 0.9015], ["N", 0.7032, 0.4313, 0.61], ["O", 0.7397, 0.8536, 0.8963], ["N", 0.0417, 0.5572, 0.7276], ["O", 0.0161, 0.3101, 0.781], ["O", 0.3793, 0.3834, 0.9902], ["N", 0.256, 0.4249, 0.8208], ["O", 0.7141, 0.1384, 0.7429], ["O", 0.4637, 0.9507, 0.4604], ["O", 0.436, 0.5416, 0.5964], ["Ga", 0.3239, 0.7179, 0.8654], ["Al", 0.8634, 0.5035, 0.6193], ["Ga", 0.9723, 0.9301, 0.7218], ["O", 0.9311, 0.0538, 0.7646], ["O", 0.5895, 0.1662, 0.5226], ["O", 0.7428, 0.6856, 0.749], ["O", 0.6174, 0.617, 0.4338], ["N", 0.345, 0.859, 0.9877], ["Al", 0.1833, 0.1806, 0.9371], ["O", 0.4365, 0.0479, 0.8074], ["O", 0.2931, 0.2906, 0.9186], ["O", 0.9891, 0.7976, 0.6815], ["Al", 0.0476, 0.7449, 0.577], ["O", 0.4436, 0.2636, 0.8623], ["O", 0.0806, 0.7566, 0.9599], ["Al", 0.402, 0.1627, 0.904], ["O", 0.3073, 0.0404, 0.5695], ["O", 0.26, 0.0727, 0.8994], ["Al", 0.5506, 0.4343, 0.5825], ["O", 0.0346, 0.9083, 0.5878], ["O", 0.7872, 0.1319, 0.5884], ["O", 0.8357, 0.0443, 0.8424], ["O", 0.2461, 0.7834, 0.9104], ["Al", 0.8725, 0.9056, 0.8665], ["O", 0.2578, 0.5815, 0.9641], ["N", 0.6545, 0.2976, 0.6799], ["O", 0.8746, 0.3906, 0.9805], ["N", 0.8093, 0.5676, 0.671], ["O", 0.2274, 0.3263, 0.4553], ["Al", 0.2347, 0.0573, 0.6816], ["O", 0.4415, 0.8356, 0.628]]}, "definitions": "The barrier for holes is the channel's valence edge less the insulator's, and that for electrons is the insulator's conduction edge less the channel's. By our own rule, the glass's valence edge passes over one filled level for every 20 anions, which in oxides usually puts it 0.2 to 0.7 eV under the highest, and with nitrogen can put it further. Its conduction edge passes over up to as many empty levels that are spread over fewer than ten atoms.", "notes_on_the_results": {"why_null": "Most of this design's stacks have no gap, so charge can cross their interfaces and pin the line-up. The mean barriers are left null, as are those of each stack with no gap."}, "run_times": ["r²SCAN and HSE06 on the channel's crystal in our DFT code (8 atoms): 26 s on 16 vCPUs (Intel Xeon).", "melt, quench and vibrations of the glass with PET-MAD, 6 runs (130 atoms): 3,123 to 5,122 s each on 4 vCPUs (AMD EPYC).", "r²SCAN relaxation of the glass in our DFT code, 6 runs (130 atoms): 196 to 687 s each on 16 vCPUs (AMD EPYC).", "levels of the glass in our DFT code, once with HSE06 and twice with dielectric-dependent PBE0, 6 runs (130 atoms): 336 to 909 s each on 16 vCPUs (AMD EPYC, Intel Xeon).", "melt and quench of the insulator on the channel with PET-MAD, 10 runs (244 atoms): 573 to 1,745 s each on 16 vCPUs (AMD EPYC, Intel Xeon).", "r²SCAN relaxation of the stack in our DFT code, 10 runs (244 atoms): 119 to 172 s each on 16 vCPUs (AMD EPYC, Intel Xeon)."]}